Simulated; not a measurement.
{"formula": "MnFeAl2", "space_group": "I4/mmm", "property": "relaxed structure and formation energy", "method": {"name": "r²SCAN", "program": "dft", "known_error": "On magnetic metals in our tests, it missed measured formation enthalpies by 0.08 eV per atom and volumes by 2% on average. Its competing phases and elements may have used any of our builds. Put on one zero, their energies agreed within 0.13 meV per atom in nine of ten, but about one magnetic run in fifty ended in another state."}, "notes": ["In our tests the cohesive energies of 22 transition metals missed by 0.4 eV per atom on average, and a compound carries its elements' errors in proportion.", "The states at the Fermi level are averaged over about 0.1 eV.", "The formation energy is relative to antiferromagnetic δ-Mn (lower in r²SCAN than its usual form), ferromagnetic bcc Fe and fcc Al.", "r²SCAN puts the magnetic metals Cr, Fe and Co too low in energy beside many of their compounds, so one that has been made can seem unstable, most of all where that element is among its competing phases. In our tests, the formation energies of CoSb, Co₂P, Zr₂Co, HfCo₂, FeGe, FeSi and Cr₃Si lay about 0.1 to 0.2 eV per atom above measured ones, but those of Pt's alloys with Cr or Fe (CrPt₃, FePt, FePt₃ and Fe₃Pt) lay about as far below.", "r²SCAN can give a metal moments that are too large, or that the real one lacks, and can choose the wrong order."], "values": {"formation_energy_eV_per_atom": -0.291, "energy_above_hull_meV_per_atom": 0, "cohesive_energy_eV_per_atom": 4.06, "band_gap_eV": 0.0, "states_at_fermi_level_per_eV_per_atom": 0.47, "unenhanced_sommerfeld_coefficient_mJ_per_K2_per_mol_of_atoms": 1.12, "density_g_per_cm3": 5.11, "volume_Å3_per_atom": 13.37, "magnetic_order": "antiferromagnetic", "kind_of_order_is_decided_in_this_method": true, "net_moment_μB_per_formula_unit": 0.0, "dimensions_of_bonding": 3, "is_polar": false, "nearest_neighbours_Å": {"Fe–Al": 2.65, "Mn–Al": 2.65}, "neighbours": {"Mn": "8 Al at 2.65 Å and 4 Fe at 2.69 Å [cuboctahedron]", "Fe": "8 Al at 2.65 Å and 4 Mn at 2.69 Å [cuboctahedron]", "Al": "4 Mn at 2.65 Å, 4 Fe at 2.65 Å and 4 Al at 2.69 Å [cuboctahedron]"}, "shortest_distances_of_other_pairs_Å": {"Mn–Mn": 3.81, "Fe–Fe": 3.81}, "lowest_mixture_of_other_formulas": [{"formula": "MnFe5Al6", "space_group": "Cmmm", "share_of_atoms": 0.6, "formation_energy_eV_per_atom": -0.268, "structure_is_from": "Alexandria"}, {"formula": "MnAl", "space_group": "P4/mmm", "share_of_atoms": 0.4, "formation_energy_eV_per_atom": -0.324, "structure_is_from": "the Materials Project"}], "energy_above_that_mixture_meV_per_atom": 0}, "measured": ["Measured on MnAl2Fe (alloy, Pm-3m): saturation moment per atom 0.44 μB (2 K, SQUID)."], "structure": {"cell": {"a": 3.809, "c": 7.372}, "sites": [["Mn", "2a", 0, 0, 0], ["Fe", "2b", 0, 0, 0.5], ["Al", "4d", 0, 0.5, 0.25]], "relaxed_in": "r²SCAN", "before_relaxation": {"source": "a calculated one from the Alexandria database", "space_group": "Cmcm", "cell": {"a": 6.471, "b": 5.627, "c": 5.555}, "sites": [["Mn", "4c", 0, 0.2223, 0.25], ["Fe", "4c", 0, 0.7745, 0.25], ["Al", "8e", 0.2723, 0, 0]]}}, "notes_on_the_results": {"notes": ["DFT reaches this structure both by itself and after a learned potential has taken the relaxation's first steps. No distortion of lower symmetry was looked for, except any that an order of spins or orbitals brings, so the crystal may be unstable against one.", "The hull is built from a list of measured and predicted phases of these elements, in the same method. Most of those were relaxed by a learned potential and then loosely by DFT, which in a few left the potential's cell as it was. Where a further search of such a phase's structure and magnetic order ended lower and lowers the hull, that result counts.", "The crystal's relaxation began in space group Cmcm with 8 atoms in the primitive cell, and ended within 0.03 Å of the higher symmetry of space group I4/mmm.", "Another structure of this formula, one built by analogy with a form of MnNiAl₂, in space group Pmmm, lies 29 meV per atom above the crystal.", "The relaxed crystal is itself among the listed phases, one from our own calculations."]}, "run_times": {"relaxation_and_ground_state": ["The learned potential PET-OMat, first guess at the structure, which DFT may not use (8 atoms): 7 s on 4 vCPUs (AMD EPYC).", "r²SCAN single point, 15 runs (8 atoms, spin-polarised): from 9 s (108 k-points) to 23 s (320 k-points, light settings) on 4 vCPUs (AMD EPYC), summing to 3.7 min.", "r²SCAN single point, 13 runs (16 atoms, spin-polarised): from 5 s to 12 s (both of those: 150 k-points, light settings) on 16 vCPUs (AMD EPYC), summing to 97 s.", "r²SCAN relaxation, 6 runs (spin-polarised): from 9 s (8 atoms, 384 k-points, 5 steps) to 36 s (8 atoms, 384 k-points, 12 steps) on 16 vCPUs, summing to 1.8 min.", "r²SCAN relaxation, 2 runs (8 atoms, spin-polarised): 14 s (128 k-points, 4 steps) and 25 s (150 k-points, 8 steps) on 4 vCPUs (AMD EPYC).", "r²SCAN single point with band energies (8 atoms, 810 k-points, bands at 205 k-points, spin-polarised): 6 s on 16 vCPUs (AMD EPYC).", "Together these used 75 vCPU-minutes."]}}